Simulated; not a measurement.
{"formula": "Ba2BiPtO6", "space_group": "Fm-3m", "property": "magnetic moments under pressure", "method": {"name": "r²SCAN, from cells of slightly less and more volume with the shape and atoms relaxed, at 0 K", "program": "dft", "known_error": "In our tests of r²SCAN on three strongly magnetic metals, the net moment's fall with pressure was within 12% of the measured one in two of them, but three times too small in YFe₂, and in 29 crystals whose d ln m/d ln V was 1 or more, another meta-GGA found no magnetic order in half, and typically differed by a factor of two in the rest."}, "notes": ["The values leave out spin–orbit coupling.", "The remaining notes are on the crystal's structure and ground state.", "Without a U, r²SCAN can turn an insulating oxide or halide with moments into a metal.", "r²SCAN can give a metal moments that are too large, or that the real one lacks, and can choose the wrong order."], "caution": "The crystal's structure or ground state is in some doubt; see the notes after the results.", "structure": {"cell": {"a": 8.438}, "sites": [["Ba", "8c", 0.25, 0.25, 0.25], ["Bi", "4a", 0, 0, 0], ["Pt", "4b", 0.5, 0.5, 0.5], ["O", "24e", 0.2611, 0, 0]], "relaxed_in": "r²SCAN", "starting_structure": "a calculated one from the Open Quantum Materials Database"}, "values": {"log_moment_slope_with_log_volume": null, "hydrostatic_bulk_modulus_GPa": null}, "ground_state": {"method": "r²SCAN", "program": "dft", "energy_above_hull_meV_per_atom": 64, "magnetic_order": "ferromagnetic"}, "notes_on_the_results": {"notes": ["Under pressure the stress doesn't follow the strain smoothly, as happens near a transition, so the numbers that follow may be far off, and don't count as results. With 2% less and more volume (steps of 0.02 in ln V), and the shape and atoms relaxed, in the same magnetic order, the pressure changes by +0.84 and −1.86 GPa, which is a bulk modulus of 67.6 GPa. The moments are lost when squeezed, so no slope is given. From the squeezed cell to the stretched one, the integral of the spin density's size is 0.000, 0.063 and 0.080 μB per atom.", "The remaining notes are on the crystal's structure and ground state.", "Spin–orbit coupling takes the ground state's density of states at the Fermi level from 0.55 to 0.71 per eV per atom. So large a change may come from a sharp peak, and is then unreliable.", "Spin–orbit coupling takes the ground state's largest spin moment from 0.22 to 0.05 μB."]}, "run_times": {"this_property": ["r²SCAN relaxation in a fixed cell, 4 runs (10 atoms, 9×9×9 k-mesh, spin-polarised): from 15 s to 25 s (both of those: 7 steps) on 16 vCPUs (AMD EPYC), summing to 74 s."]}}